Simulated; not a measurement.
{"formula": "NbCu3Zn2", "space_group": "P4/mmm", "property": "plasma frequency and Fermi velocity", "method": {"name": "r²SCAN", "program": "The DFT code and BoltzTraP2 26.3.1", "known_error": "In our tests on 28 metals, its plasma frequencies missed the measured ones by 13% in the median and were mostly too high, most of all in the magnets Fe and FeSn, at 1.7 and 2.6 times the measured."}, "notes": ["BoltzTraP2 interpolated the bands from 598 irreducible k-points. The sums over the Fermi surface are at 300 K, without spin–orbit coupling. The plasma frequency is Drude's, unscreened. All electrons are taken to have one mean free path λ, which isn't calculated. Correlations that make electrons heavier are left out."], "values": {"plasma_frequency_eV": 6.57, "rms_fermi_velocity_1e5_m_per_s": 7.29, "resistivity_times_mean_free_path_1e-16_ohm_m2": 8.88, "lowest_plasma_frequency_eV": 4.77, "highest_plasma_frequency_eV": 7.31, "resistivity_times_mean_free_path_along_best_axis_1e-16_ohm_m2": 7.11, "resistivity_times_mean_free_path_along_worst_axis_1e-16_ohm_m2": 17.7}, "structure": {"cell": {"a": 2.811, "c": 10.055}, "sites": [["Nb", "1a", 0, 0, 0], ["Cu", "1d", 0.5, 0.5, 0.5], ["Cu", "2h", 0.5, 0.5, 0.1888], ["Zn", "2g", 0, 0, 0.3421]], "relaxed_in": "r²SCAN", "starting_structure": "a calculated one from the Alexandria database"}, "ground_state": {"method": "r²SCAN", "program": "dft", "energy_above_hull_meV_per_atom": 58, "magnetic_order": "none"}, "notes_on_the_results": {"notes": ["The plasma frequency is 7.31 eV in the ab plane and 4.77 along c, with a root mean square of 6.57. On their own k-mesh, these sums have 0.41 states per eV and atom at the Fermi level.", "The resistivity times λ is 7.11 × 10⁻¹⁶ Ω m² in the ab plane and 17.7 along c, with a harmonic mean of 8.88."]}, "run_times": {"this_property": ["r²SCAN single point with band energies, 4 runs (6 atoms, 588 k-points): from 12 s (bands at 98 k-points) to 21 s (bands at 320 k-points) on 4 vCPUs (AMD EPYC), summing to 69 s.", "r²SCAN single point with band energies (6 atoms, 588 k-points, bands at 598 k-points): 7 s on 16 vCPUs (AMD EPYC).", "BoltzTraP2, band interpolation and Boltzmann transport, 3 runs (6 atoms, 5 bands): from 12 s (98 irreducible k-points) to 15 s (598 irreducible k-points) on 4 vCPUs (AMD EPYC), summing to 40 s.", "Together these used 9.1 vCPU-minutes."]}}